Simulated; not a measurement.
{"material": "amorphous Zr₅₅Cu₃₀Al₁₀Ni₅", "nominal_atomic_percent": {"Al": 10.0, "Cu": 30.0, "Ni": 5.0, "Zr": 55.0}, "how_its_cells_were_made": "The learned potential PET-MAD-S 1.6 cooled 6 melts of about 100 atoms (starting temperature 2100 to 2300 K) at 23 to 26 K/ps, with its pressure corrected to DFT's, to 45% of their starting temperature, and then to 300 K in a few ps. VASP, in r²SCAN at one k-point, without spin, then relaxed each glass's atoms and volume at 0 K. So fast a quench leaves more disorder than a real glass has, and the composition may really crystallise or unmix.", "cell": "Number 6 of 6. One cell's values scatter about the glass's.", "atoms_in_the_cell": {"Al": 10, "Cu": 30, "Ni": 5, "Zr": 55}, "structure": {"method": "A learned potential's quench, relaxed in r²SCAN by VASP.", "cubic_cell_side_angstrom": 12.234, "positions_angstrom": {"Al": [[0.3, 0.07, 1.23], [7.42, 12.01, 7.61], [10.18, 4.39, 1.85], [8.79, 7.76, 4.46], [6.07, 11.79, 5.24], [0.65, 7.84, 2.49], [11.08, 9.2, 3.77], [5.77, 4.61, 11.24], [11.57, 6.2, 6.95], [4.45, 8.95, 11.03]], "Cu": [[3.61, 3.55, 10.51], [8.89, 9.73, 2.69], [6.61, 11.86, 0.94], [6.38, 3.96, 1.37], [7.72, 2.89, 11.58], [0.41, 6.74, 10.37], [1.65, 8.71, 9.53], [12.04, 6.51, 0.53], [9.26, 5.08, 5.86], [2.46, 6.52, 1.13], [7.56, 11.89, 3.19], [11.91, 1.99, 9.78], [2.85, 3.26, 4.03], [8.95, 11.47, 0.94], [5.42, 5.62, 3.19], [3.43, 5.68, 7.31], [5.24, 9.88, 0.85], [10.79, 5.81, 9.1], [8.24, 2.03, 7.75], [5.08, 11.66, 10.93], [6.09, 10.01, 9.45], [4.54, 4.45, 5.28], [10.63, 8.34, 6.01], [5.91, 6.57, 7.55], [9.32, 2.33, 9.86], [5.24, 4.75, 8.89], [6.97, 6.5, 5.22], [3.03, 10.58, 9.94], [11.44, 2.22, 1.74], [1.51, 5.0, 11.71]], "Ni": [[9.95, 10.62, 10.82], [10.46, 1.06, 6.03], [7.34, 7.13, 2.51], [1.46, 6.86, 8.08], [5.89, 1.61, 6.61]], "Zr": [[10.31, 0.12, 8.45], [11.77, 11.03, 5.94], [0.8, 4.33, 2.19], [5.55, 2.45, 3.54], [2.85, 11.35, 0.27], [4.56, 11.68, 2.79], [10.68, 3.12, 4.35], [8.16, 1.63, 5.05], [4.5, 7.18, 5.32], [5.17, 1.73, 0.12], [8.28, 4.77, 9.45], [3.32, 0.83, 5.39], [6.6, 7.32, 10.04], [3.42, 8.76, 2.5], [6.04, 2.17, 9.27], [8.71, 7.1, 7.47], [11.29, 6.14, 4.2], [3.76, 9.99, 5.35], [10.38, 0.94, 11.8], [0.79, 1.61, 7.36], [7.96, 4.71, 3.52], [1.67, 8.58, 12.05], [1.26, 2.36, 11.96], [6.85, 4.14, 6.7], [7.74, 9.12, 0.12], [4.59, 11.77, 8.01], [2.54, 5.94, 3.69], [1.25, 8.06, 5.65], [8.1, 5.64, 0.16], [0.61, 1.46, 4.08], [1.21, 4.39, 5.89], [9.96, 7.61, 10.84], [9.85, 7.29, 1.79], [8.69, 9.73, 8.86], [8.39, 1.97, 1.88], [1.75, 10.76, 7.49], [3.67, 2.98, 7.5], [2.78, 1.5, 2.13], [1.37, 10.8, 3.39], [6.46, 9.21, 6.68], [2.76, 1.08, 9.83], [8.89, 10.46, 5.61], [10.52, 3.44, 7.58], [11.18, 9.81, 0.75], [10.42, 12.02, 3.26], [1.13, 4.35, 8.98], [3.73, 4.21, 1.09], [3.8, 8.5, 8.09], [10.96, 4.24, 11.31], [7.73, 12.21, 10.58], [5.3, 6.97, 0.79], [3.42, 6.3, 10.3], [6.38, 9.22, 3.52], [11.6, 8.79, 8.43], [0.31, 11.24, 10.45]]}}, "density": {"method": "The volume that VASP's r²SCAN gave after the learned potential's quench.", "known_error": "Against 31 measured amorphous metals it was 3% high on average, and its root-mean-square error in a change was 9%.", "g_per_cm3": 6.79}, "resistivity": {"method": "Calculated by the Kubo–Greenwood formula, in r²SCAN without spin, by our plane-wave PAW DFT code, at 500 eV on a shifted 3×3×3 mesh. The formula's delta function is broadened to a half-width of 0.1 eV at 1/e of its height. The conductivity is averaged over the axes. The structure is VASP's relaxed one, with no thermal motion, so the temperature enters only by the Fermi function. Spin–orbit coupling, localisation beyond the cell, and a real sample's impurities, voids and surfaces are left out.", "known_error": "It narrowly missed our bar on 93 measured amorphous metals with under 40% of Mn, Fe and Co. It was about 10% low on average, and the root-mean-square error of the logarithm was 26% (32% among films), against 53% for one constant. By a split made afterwards, the 71 that are based on transition metals give 21% against 28%, with 83% of clearly different pairs in the right order, where our bar is 85%. All ten that measure over 300 µΩ cm came out at 0.4 to 0.7 of that. Only one of the 93 held nitrogen, and none was a boride or phosphide of an early transition metal.", "at_300_k_microohm_cm": 164.0, "at_other_broadenings_microohm_cm": {"0.05 eV": 168.0, "0.2 eV": 161.0, "0.4 eV": 159.0}, "notes_on_the_results": {"cautions": ["Among the checked alloys that were calculated at 100 to 200 µΩ cm, one constant did as well as this method (22%), so a small difference from another such alloy may not be real."]}}, "density_of_states": {"method": "Our sums over the same levels, in r²SCAN without spin, by our plane-wave PAW DFT code, each broadened by exp(−x²/s²) with s = 0.15 eV, and counting both spins.", "known_error": "It wasn't checked against measurements. A measured Sommerfeld coefficient is larger than the bare one, by the electrons' coupling to vibrations and spins.", "at_the_fermi_level_per_ev_and_atom": 0.9}, "run_times": ["r²SCAN ground state and Kubo–Greenwood sums in our DFT code (100 atoms): 275 s on 16 vCPUs (AMD EPYC)."]}